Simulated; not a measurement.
{"formula": "Sr2NiGe3", "space_group": "Fmmm", "property": "relaxed structure and formation energy", "method": {"name": "r²SCAN", "program": "dft", "known_error": "On alloys and other crystals with few anions or none in our tests, it missed measured formation enthalpies by 0.05 eV per atom and volumes by 1.5% on average. Its competing phases and elements may have used any of our builds. Put on one zero, their energies agreed within 0.13 meV per atom in nine of ten, but about one magnetic run in fifty ended in another state."}, "notes": ["A learned potential took the relaxation's first steps, and DFT finished it. No distortion of lower symmetry was looked for, except any that an order of spins or orbitals brings, so the crystal may be unstable against one.", "The hull is built from a list of measured and predicted phases of these elements, in the same method. Most of those were relaxed by a learned potential and then loosely by DFT, which in a few left the potential's cell as it was.", "In our tests the cohesive energies of 22 transition metals missed by 0.4 eV per atom on average, and a compound carries its elements' errors in proportion.", "The states at the Fermi level are averaged over about 0.1 eV.", "A label such as Sr1 counts that element's sites, in the structure's order.", "The formation energy is relative to fcc Sr (ferromagnetic in r²SCAN, unlike the real metal; the moments lower that metal by about 8 meV per Sr atom), ferromagnetic fcc Ni and diamond Ge.", "Our list of phases has no other structure of this formula, so none was compared."], "structure": {"cell": {"a": 8.353, "b": 9.343, "c": 14.495}, "sites": [["Sr", "8f", 0.25, 0.25, 0.25], ["Sr", "8h", 0, 0.2463, 0], ["Ni", "8i", 0, 0, 0.3327], ["Ge", "8i", 0, 0, 0.174], ["Ge", "16n", 0.2376, 0, 0.4129]], "relaxed_in": "r²SCAN", "before_relaxation": {"source": "a calculated one from the Alexandria database", "space_group": "Fmmm", "cell": {"a": 8.439, "b": 9.365, "c": 14.643}, "sites": [["Sr", "8f", 0.25, 0.25, 0.25], ["Sr", "8h", 0, 0.2463, 0], ["Ni", "8i", 0, 0, 0.3326], ["Ge", "8i", 0, 0, 0.1739], ["Ge", "16n", 0.2377, 0, 0.4131]]}}, "values": {"formation_energy_eV_per_atom": -0.619, "energy_above_hull_meV_per_atom": 0, "cohesive_energy_eV_per_atom": 3.93, "band_gap_eV": 0.0, "states_at_fermi_level_per_eV_per_atom": 0.42, "unenhanced_sommerfeld_coefficient_mJ_per_K2_per_mol_of_atoms": 0.99, "density_g_per_cm3": 5.31, "volume_Å3_per_atom": 23.57, "magnetic_order": "none", "dimensions_of_bonding": 3, "is_polar": false, "nearest_neighbours_Å": {"Ni–Ge": 2.3, "Sr–Ge": 3.32}, "neighbours": {"Sr1": "8 Ge at 3.32 Å and 4 Ni at 3.35 Å", "Sr2": "10 Ge (4 at 3.34, 2 at 3.41 and 4 at 3.42 Å) and 2 Ni at 3.39 Å", "Ni": "3 Ge at 2.30 Å and 6 Sr (4 at 3.35 and 2 at 3.39 Å)", "Ge1": "1 Ni at 2.30 Å, 2 Ge at 2.53 Å and 6 Sr (4 at 3.32 and 2 at 3.41 Å)", "Ge2": "1 Ni at 2.30 Å, 2 Ge at 2.53 Å and 6 Sr (2 at 3.32, 2 at 3.34 and 2 at 3.42 Å)"}, "lowest_mixture_of_other_formulas": [{"formula": "SrNiGe2", "space_group": "Cmcm", "share_of_atoms": 0.667, "formation_energy_eV_per_atom": -0.547, "structure_is_from": "the Materials Project"}, {"formula": "SrGe", "space_group": "Cmcm", "share_of_atoms": 0.333, "formation_energy_eV_per_atom": -0.721, "structure_is_from": "the Materials Project"}], "energy_above_that_mixture_meV_per_atom": -14}, "notes_on_the_results": {"notes": ["The relaxed crystal is itself among the listed phases, one from Alexandria.", "No lower state came from starting with parallel or opposed spins."]}, "run_times": {"relaxation_and_ground_state": ["The learned potential PET-OMat, first guess at the structure, which DFT may not use (12 atoms): 7 s on 4 vCPUs (Intel Xeon).", "r²SCAN single point, 11 runs: from 9 s (12 atoms, 128 k-points, light settings) to 1.9 min (24 atoms, 64 k-points, spin-polarised, light settings) on 4 vCPUs, summing to 6.8 min.", "r²SCAN relaxation (12 atoms, 147 k-points, 4 steps): 28 s on 4 vCPUs (Intel Xeon 6975P-C).", "r²SCAN single point with band energies (12 atoms, 189 k-points, bands at 136 k-points): 45 s on 4 vCPUs (AMD EPYC).", "Together these used 33 vCPU-minutes."]}}